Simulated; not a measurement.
{"formula": "ZrO2", "space_group": "Pca2_1", "property": "point defect", "of": {"defect": "In on Zr's site"}, "method": {"name": "HSE06 supercell at one k-point, with the atoms relaxed from where r²SCAN left them after a search in PBEsol, and corrected for its size, with r²SCAN's changes of energy in a larger supercell of 192 atoms", "program": "VASP 6.6.1, with our DFT code for the band gap and the permittivities, and pydefect 0.10.1 for the correction", "known_error": "Only two deep acceptors' levels were checked, which were 0.06 and 0.13 eV deeper than measured; it binds localised holes less deeply than our study in r²SCAN, by up to 2 eV in the widest gaps; those tests had no larger supercell and no relaxation in the hybrid. This method failed a later check on impurities of many sorts, though it would have passed without the cases in Ge. It missed 11 of 52 measured levels, and we allowed at most a fifth. With each missed one put at a band edge, it was off by 17% of the gap on average, and a guess of mid-gap by 24%. That leaves out 54 more, which it hadn't settled or hadn't been run for. Of the 33 in hosts other than Ge it missed 2, and was off by 9%, against that guess's 24%."}, "notes": ["Charges from +1 to −1 were calculated, in a supercell of 96 atoms whose images lie 10.6 Å apart. There, at one mean-value k-point, away from Γ, VASP relaxed 27 defect structures with PBEsol, and then, with r²SCAN, the best at each charge that the defect held. A relaxation stops, often at its first step in the second functional, once it is predicted to gain under 4 meV more in the first or 8 meV in the second, and that gain is counted. One that runs out of steps may have up to 50 meV left. The size correction (after Kumagai and Oba) uses a static permittivity of 22 to 28 by axis.", "No charge more negative than −1 was calculated, so any level at which this In takes electrons into its own s shell is missing. This In has no valence electron left to give once the defect's charge is −1, so at +1 the further holes are on the host's atoms. Only the nearest neighbours are listed, so longer bonds may be left out.", "The remaining notes are on the crystal's structure and ground state.", "The gap in r²SCAN is typically 20 to 30% too narrow, by our tests."], "caution": "Some of these results are doubtful; see the notes after them.", "structure": {"cell": {"a": 5.287, "b": 5.073, "c": 5.098}, "sites": [["Zr", "4a", 0.0306, 0.2336, 0], ["O", "4a", 0.1342, 0.4323, 0.3582], ["O", "4a", 0.2294, 0.9637, 0.7512]], "relaxed_in": "r²SCAN", "starting_structure": "a calculated one from the Materials Project"}, "values": {"host_band_gap_eV": 5.51, "stable_charges": [1, -1], "further_charges_may_be_stable": true, "transition_levels": [{"charges": "+1/-1", "above_valence_band_eV": 0.91, "below_conduction_band_eV": 4.6}]}, "ground_state": {"method": "r²SCAN", "program": "our DFT code", "energy_above_hull_meV_per_atom": 17, "magnetic_order": "none"}, "notes_on_the_results": {"notes": ["VASP then relaxed the perfect cell and three of the defect's structures in HSE06, on the same lattice. The perfect cell's atoms moved by up to 0.02 Å, which gained 0.04 eV, and the defect's structures were given the same moves beforehand. The valence-band top is the perfect cell's highest level, moved by r²SCAN's step from its k-point to the true top. The gap of 5.51 eV is HSE06's by our DFT code on r²SCAN's structure, plus the 0.01 eV by which relaxing widened it at the cell's k-point.", "With r²SCAN, VASP also relaxed the states that are stable or nearly so in a larger supercell, of 192 atoms whose images lie 14.4 Å apart, and corrected them likewise. That changed their energies by −0.03 eV at +1, +0.01 eV at 0 and 0.00 eV at −1. HSE06 wasn't run in that cell, and its energies at those charges are given the same changes.", "As the Fermi level rises through the gap, the defect's charge goes from +1 to −1. (+1/−1) lies 0.91 eV above the valence-band top and 4.60 eV below the conduction-band bottom. It takes more than one electron at once (negative U), and there the charge 0 lies 0.29 eV higher.", "Counting from the valence-band top, the study from r²SCAN's energies, in HSE06's gap of 5.50 eV on r²SCAN's structure, has (+1/0) at 0.71 eV; (0/−1) at 0.80 eV. That study's energy at a charge of 0 isn't plain r²SCAN's, whose self-interaction tends to spread a carrier. The trapped hole's energy is taken from its orbital, as calculated in the same structure without that carrier.", "At a charge of −1, it has 7 O at 2.10 to 2.43 Å, where Zr had 7 O at 2.04 to 2.29 Å. At a charge of +1, it has 7 O at 2.03 to 2.47 Å, where Zr had 7 O at 2.04 to 2.29 Å, and lies 0.3 Å off the site, and one O atom has moved 1.0 Å off its site, and two O have formed a bond of 1.47 Å.", "The defect's own relaxation in HSE06 gained 0.06 eV at +1, 0.01 eV at 0 and 0.01 eV at −1. With self-interaction taken out, the study in r²SCAN traps a hole 0.80 eV from the valence-band top, at a charge of 0. Methods can differ by half an eV or more on such a carrier, even on one structure.", "The following capture's numbers are only for information, and aren't settled, since one of its two states isn't counted as stable. At a charge of 0 the defect can capture an electron from the conduction-band bottom, which frees 4.88 eV. The atoms then move, by 2.5 amu^½ Å in mass-weighted distance, and give 1.24 eV to phonons, so the emission peaks at 3.64 eV. Of that relaxation, 0.32 eV is the correction for the cell's size, mostly for the ions' polarisation beyond it. The motion and its forces are only those within the cell. By the forces that set off that motion, the phonons' mean energy is 52 meV, and so the Huang–Rhys factor is 24. That makes the band 0.60 eV wide at half its height in the cold, and 0.69 eV at 300 K. The two states' parabolas cross 2.7 eV up, which is the classical barrier to capture without light. Any error in HSE06's gap passes into these energies. This capture is at the level (0/−1), 0.62 eV above the valence-band top and 4.88 eV below the conduction-band bottom. That isn't among the levels above, since the state at a charge of 0 misses being stable by 0.29 eV where it comes nearest. In that state, with one unpaired electron and 71% of the atoms' spin on one O, it has 7 O at 2.13 to 2.41 Å, where Zr had 7 O at 2.04 to 2.29 Å.", "HSE06 often makes so wide a gap too narrow, by a few tenths of an eV or, in the widest, by over 2 eV, so levels may lie further from one edge or both than is given, and one just inside the true gap may be missed.", "The functionals r²SCAN, HSE06 and DD-RSH-CAM agree that this defect can turn positive (a donor level) or negative (an acceptor level), but not on its charges: in r²SCAN it is stable at a charge of +1, 0 and −1; in HSE06 and DD-RSH-CAM at +1 and −1. A level counts here however deep it is, and needn't dope the crystal. Further charges may be stable in each. The one level that can be compared is (+1/−1): HSE06 and DD-RSH-CAM put it 17% and 25% of the way up their gaps, and differ by 8% of the gap. These results aren't independent: each hybrid starts from r²SCAN's structures and spins and tries no other charge, and r²SCAN takes HSE06's band edges.", "Across a series of dopants on Zr's site in this crystal, r²SCAN, HSE06 and DD-RSH-CAM agree on the trend of the levels that all three give as values. Among 12 dopants, 24 pairs of those levels have the same charges and lie at least 5% of the gap apart in some functional, and all three put 24 of these pairs in the same order. That leaves out any level that one of them doesn't settle, on which they may agree less. On whether a dopant can turn positive, negative, both or neither anywhere in the gap, they agree for 9 of the 10 whose stable charges all three give.", "The remaining notes are on the crystal's structure and ground state.", "The crystal lies 17 meV per atom above another structure of this formula, a measured one (COD 2300296) in space group P2_1/c."]}, "run_times": {"this_property": ["Our DFT code, r²SCAN single point (12 atoms, 72 k-points): 4 s on 4 vCPUs (AMD EPYC).", "Our DFT code, HSE06 single point with band energies (12 atoms, 36 k-points, bands at 8 k-points): 55 s on 16 vCPUs (Intel Xeon).", "Our DFT code, r²SCAN single point with band energies (12 atoms, 128 k-points, bands at 4 k-points): 6 s on 4 vCPUs (AMD EPYC).", "Our DFT code, r²SCAN DFPT Γ-point phonons, permittivity and Born charges with their ground state (12 atoms, 72 k-points, further k-points of its own for the field's response): 13 s on 16 vCPUs (AMD EPYC).", "pydefect, finite-size charge corrections, 42 runs: 2 to 3 s each on 4 vCPUs (AMD EPYC), summing to 97 s.", "Its runs, timed or not, include those on the perfect crystal, and the semilocal search for the defect's structures."]}}